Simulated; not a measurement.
{"formula": "Zn2SnSiP4", "space_group": "I-4", "property": "point defect", "of": {"defect": "Sn vacancy"}, "method": {"name": "r²SCAN supercell at one k-point, searched from several starting structures in PBEsol, corrected for its size, and set against HSE06's band edges", "program": "VASP 6.6.1, with our DFT code for the band edges and the permittivity, and pydefect 0.10.1 for the correction", "known_error": "This sort of defect wasn't checked systematically, but donors' levels deeper than 0.1 eV were 0.4 eV from measured ones on average, and anion vacancies' 0.6 eV; formation energies were 0.5 eV off for Schottky and Frenkel pairs, nearly all in halides, and a like calculation of neutral oxygen vacancies was 0.8 eV off."}, "notes": ["The remaining notes are on the crystal's structure and ground state.", "The gap in r²SCAN is typically 20 to 30% too narrow, by our tests."], "caution": "Some of these results are doubtful; see the notes after them.", "structure": {"cell": {"a": 5.512, "c": 10.9}, "sites": [["Zn", "2a", 0, 0, 0], ["Zn", "2c", 0, 0.5, 0.25], ["Sn", "2b", 0, 0, 0.5], ["Si", "2d", 0, 0.5, 0.75], ["P", "8g", 0.2284, 0.2482, 0.8667]], "relaxed_in": "r²SCAN", "starting_structure": "a calculated one from the Open Quantum Materials Database"}, "values": {"host_band_gap_eV": 1.95, "stable_charges": [2, 1, 0, -3, -4], "further_charges_may_be_stable": true, "transition_levels": [{"charges": "+2/+1", "above_valence_band_eV": 0.5, "below_conduction_band_eV": 1.45}, {"charges": "+1/0", "above_valence_band_eV": 0.85, "below_conduction_band_eV": 1.09}, {"charges": "0/-3", "above_valence_band_eV": 1.58, "below_conduction_band_eV": 0.37}, {"charges": "-3/-4", "above_valence_band_eV": 1.93, "below_conduction_band_eV": 0.02}], "formation_energy_with_fermi_level_at_valence_band_top_eV": {"+2": 1.4, "+1": 1.9, "0": 2.75, "-1": 4.89, "-2": 5.97, "-3": 7.48, "-4": 9.41}, "formation_energy_with_fermi_level_in_mid_gap_eV": 2.75, "growth_for_these_energies": {"favours_the_defect": "most", "chemical_potentials_from_elements_at_0_K_eV": {"Sn": -0.1}, "in_equilibrium_with": ["the phases into which the crystal would decompose, in its place", "solid ZnSnP₂ from the Materials Project", "solid ZnP₂ from the Materials Project"]}, "opposite_growth": {"chemical_potentials_from_elements_at_0_K_eV": {"Sn": 0.0}, "in_equilibrium_with": ["the phases into which the crystal would decompose, in its place", "elemental Sn"], "adds_to_formation_energy_eV": 0.11}, "unpaired_electrons": {"+2": 0, "+1": 1, "0": 0, "-3": 1, "-4": 0}, "capture_of_a_carrier": {"charge_before": 1, "captures": "electron", "zero_phonon_line_eV": 1.09, "relaxation_energy_eV": 0.48, "mean_phonon_energy_meV": 26, "huang_rhys_factor": 18.1, "classical_barrier_to_nonradiative_capture_eV": 0.2, "emission_peak_if_radiative_eV": 0.62, "emission_width_at_300_K_eV": 0.38}}, "ground_state": {"method": "r²SCAN", "program": "our DFT code", "energy_above_hull_meV_per_atom": 9, "magnetic_order": "none"}, "notes_on_the_results": {"notes": ["Charges from +2 to −4 were calculated, in a supercell of 48 atoms whose images lie 10.3 Å apart. There, at one mean-value k-point, away from Γ, VASP relaxed 43 defect structures with PBEsol, and then, with r²SCAN, the best at each charge that the defect held. A relaxation stops, often at its first step in the second functional, once it is predicted to gain under 4 meV more in the first or 8 meV in the second, and that gain is counted. One that runs out of steps may have up to 50 meV left. The size correction (after Kumagai and Oba) uses a static permittivity of 12.1.", "Aligned by the mean electrostatic potential, HSE06's valence-band top lies 0.30 eV below r²SCAN's, and its conduction-band bottom 0.17 eV above r²SCAN's, whose gap is 1.48 eV with the supercell's settings. These values leave out spin–orbit coupling, which narrows the ground state's gap by 0.02 eV. Unless it is said below, a deep level stays put while those edges move, so its depth changes by that edge's shift.", "The level (0/−3) takes more than one electron at once (negative U), and there the charge −1 lies 0.56 eV higher and −2 lies 0.07 eV higher.", "At a charge of −4, its 4 nearest P (at first 2.51 Å away) move about 0.25 Å inwards. At a charge of −3, with one unpaired electron and 60% of the atoms' spin on two P, its 4 nearest P (at first 2.51 Å away) move about 0.25 Å inwards. At a charge of 0, one P atom nearby moves 2.5 Å, into the empty site, and then has 3 P at 2.24 to 2.27 Å. At a charge of +1, with one unpaired electron and 49% of the atoms' spin on one Si, one P atom nearby moves 2.5 Å, into the empty site, and then has 3 P at 2.26 Å. At a charge of +2, one P atom nearby moves 2.5 Å, into the empty site, and then has 3 P at 2.26 Å.", "These energies put the crystal 9 meV per atom above its competing phases of other formulas, which is within the functional's error, so it is taken as level with them, which narrows the chemical potentials' range or fixes them.", "At a charge of +1 the defect can capture an electron from the conduction-band bottom, which frees 1.09 eV. The atoms then move, by 2.8 amu^½ Å in mass-weighted distance, and give 0.48 eV to phonons, so the emission peaks at 0.62 eV. Of that relaxation, 0.03 eV is the correction for the cell's size, mostly for the ions' polarisation beyond it. The motion and its forces are only those within the cell. By the forces that set off that motion, the phonons' mean energy is 26 meV, and so the Huang–Rhys factor is 18. That makes the band 0.26 eV wide at half its height in the cold, and 0.38 eV at 300 K. The two states' parabolas cross 0.20 eV up, which is the classical barrier to capture without light. Any error in HSE06's gap passes into these energies. Stiff modes rule the phonons' mean energy, so the Huang–Rhys factor is a lower bound. In our tests in GaN, this method's emission peaks were 0.15 to 0.9 eV too low.", "At a charge of −2 or above, the vacancy's holes can bond the anions around it in many ways. So further starting structures brought those anions together, or moved one towards the empty site. The most promising new structures, if any, were also relaxed in r²SCAN, and count where it finds them clearly lower. A still lower one isn't ruled out. That near the conduction-band bottom, and at so high a charge, (−3/−4) may not lie in the gap at all, given the error of the correction for the cell's size.", "With the Fermi level at the conduction-band bottom, Zn on Sn's site and a distant vacancy of Zn together cost 2.5 eV less, so there this vacancy may turn into such a pair.", "The size correction reaches 3.9 eV, so the energy at a charge of −3 and −4 is less sure. The level (−3/−4) lies inside r²SCAN's own conduction band, and would leave the gap if it moved with that edge to HSE06's. At a charge of 0, +1 and +2 it has in effect become P on Sn's site beside a vacancy of P. No barrier to that change was calculated, so a plain vacancy may persist, with other levels. Only the nearest neighbours are listed, so longer bonds may be left out."]}, "run_times": {"this_property": ["Our DFT code, r²SCAN single point (8 atoms, 4×4×4 k-mesh): 6 s on 4 vCPUs (Intel Xeon 6975P-C).", "Our DFT code, HSE06 single point with band energies (8 atoms, 5×5×5 k-mesh, bands at 6 k-points): 51 s on 16 vCPUs (AMD EPYC).", "Our DFT code, r²SCAN single point with band energies (8 atoms, 128 k-points, bands at 4 k-points): 5 s on 4 vCPUs (Intel Xeon 6975P-C).", "Our DFT code, r²SCAN DFPT Γ-point phonons, permittivity and Born charges with their ground state (8 atoms, 5×5×5 k-mesh, further k-points of its own for the field's response): 18 s on 16 vCPUs (AMD EPYC).", "pydefect, finite-size charge corrections, 47 runs: 2 to 4 s each on 4 vCPUs (AMD EPYC), summing to 1.9 min.", "Its runs, timed or not, include those on the perfect crystal, and any on an element, but not those behind its hull of competing phases."]}}